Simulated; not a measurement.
{"formula": "RuO4", "space_group": "C2/c", "property": "relaxed structure and formation energy", "method": {"name": "r²SCAN+rVV10", "program": "dft", "known_error": "On crystals of molecules or chains in our tests, it missed measured formation enthalpies by 0.07 eV per atom and volumes by 3% on average."}, "notes": ["A learned potential took the relaxation's first steps, and DFT finished it. No distortion of lower symmetry was looked for, except any that an order of spins or orbitals brings, so the crystal may be unstable against one.", "The hull is built from a list of measured and predicted phases of these elements, in the same method. Most of those were relaxed by a learned potential and then loosely by DFT, which in a few left the potential's cell as it was.", "In our tests the cohesive energies of 22 transition metals missed by 0.4 eV per atom on average, and a compound carries its elements' errors in proportion.", "The cohesive energy is relative to free atoms, and not to free molecules.", "A label such as O1 counts that element's sites, in the structure's order.", "The formation energy is relative to hcp Ru and O₂ molecules.", "In a crystal of molecules, the gap in r²SCAN+rVV10 was typically 35 to 45% narrower than by G₀W₀ in our tests."], "structure": {"cell": {"a": 9.106, "b": 4.285, "c": 8.239, "beta": 116.62}, "sites": [["Ru", "4e", 0, 0.2444, 0.25], ["O", "8f", 0.1188, 0.0171, 0.4272], ["O", "8f", 0.1197, 0.4715, 0.1918]], "relaxed_in": "r²SCAN+rVV10", "before_relaxation": {"source": "a calculated one from the Materials Project", "space_group": "C2/c", "cell": {"a": 9.224, "b": 4.374, "c": 8.36, "beta": 116.49}, "sites": [["Ru", "4e", 0, 0.2446, 0.25], ["O", "8f", 0.1173, 0.0216, 0.425], ["O", "8f", 0.1191, 0.4681, 0.1929]]}}, "values": {"formation_energy_eV_per_atom": -0.685, "energy_above_hull_meV_per_atom": 89, "cohesive_energy_eV_per_atom": 4.3, "band_gap_eV": 2.62, "gap_is_direct": false, "least_direct_gap_eV": 2.69, "density_g_per_cm3": 3.82, "volume_Å3_per_atom": 14.37, "magnetic_order": "none", "dimensions_of_bonding": 0, "is_polar": false, "nearest_neighbours_Å": {"Ru–O": 1.68}, "neighbours": {"Ru": "4 O at 1.68 Å [RuO₄ tetrahedron]", "O1": "1 Ru at 1.68 Å", "O2": "1 Ru at 1.68 Å"}, "lowest_mixture_of_other_formulas": [{"formula": "Ru2O5", "space_group": "C2/c", "share_of_atoms": 0.7, "formation_energy_eV_per_atom": -1.075, "structure_is_from": "Alexandria"}, {"formula": "O2", "space_group": "P4_2/mnm", "share_of_atoms": 0.3, "formation_energy_eV_per_atom": -0.069, "structure_is_from": "the Materials Project"}], "energy_above_that_mixture_meV_per_atom": 89}, "measured": ["Measured: density 3.29 g/cm³ (monoclinic, 298 K).", "Measured: density 3.29 g/cm³ (monoclinic, relative density).", "Measured: formation enthalpy -240 kJ/mol (monoclinic, 298 K)."], "notes_on_the_results": {"notes": ["The strongest bonds, judged by their lengths, form separate RuO₄ groups, and the shortest contact between those is O–O at 2.91 Å.", "Another structure of this formula, one from the Materials Project in space group P-43n, is level with the crystal, and has nearly the same volume.", "No moments survive from a start with parallel spins.", "The band gap is indirect, from the zone-boundary point k = (0.5, 0.5, −0.5) to the zone-boundary point k = (1, 0, 0). The least direct gap lies at the zone-boundary point k = (1, 0, 0). Here k is in the reciprocal axes of the conventional cell."]}, "run_times": {"relaxation_and_ground_state": ["r²SCAN+rVV10 single point (10 atoms, 64 k-points, spin-polarised): 24 s on 4 vCPUs (Intel Xeon).", "r²SCAN+rVV10 relaxation, 2 runs (10 atoms): 10 s (288 k-points, 2 steps) and 53 s (64 k-points, 11 steps) on 16 vCPUs (Intel Xeon).", "r²SCAN+rVV10 single point with band energies (10 atoms, 64 k-points, bands at 131 k-points): 12 s on 16 vCPUs (Intel Xeon).", "r²SCAN+rVV10 single point with band energies, 2 runs (10 atoms, 64 k-points): 8 s (bands at 15 k-points) and 12 s (bands at 38 k-points) on 4 vCPUs (Intel Xeon).", "Together these used 23 vCPU-minutes."]}}